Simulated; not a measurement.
{"formula": "Na3Y3HfSe8", "space_group": "R-3m", "property": "band gap", "method": {"name": "HSE06, without phonons or spin–orbit coupling, but for the values that name the coupling", "program": "dft", "known_error": "In our tests on 150 semiconductors to which it gave 1 to 4 eV, HSE06 missed the measured gap by 0.3 eV on average, and was up to about 1 eV too narrow in ionic ones."}, "notes": ["The change that spin–orbit coupling makes to the gap is from HSE06 made self-consistent with it.", "In our tests on 16 gaps under 4 eV, HSE06 with the coupling was 0.2 eV narrower than measured on average, and it can be 1 eV narrower in an ionic crystal."], "structure": {"cell": {"a": 8.098, "c": 20.717}, "sites": [["Na", "9d", 0.5, 0, 0.5], ["Y", "9e", 0.5, 0, 0], ["Hf", "3a", 0, 0, 0], ["Se", "6c", 0, 0, 0.2553], ["Se", "18h", 0.1582, 0.8418, 0.0747]], "relaxed_in": "r²SCAN+rVV10", "starting_structure": "a calculated one from the Alexandria database"}, "values": {"band_gap_eV": 2.3, "gap_type": "direct", "valence_top_at": "Γ", "conduction_bottom_at": "Γ", "least_direct_gap_eV": 2.3, "band_gap_with_spin_orbit_eV": 2.13, "least_direct_gap_with_spin_orbit_eV": 2.13}, "ground_state": {"method": "r²SCAN+rVV10", "program": "dft", "energy_above_hull_meV_per_atom": 14, "band_gap_eV": 1.84, "band_gap_with_spin_orbit_eV": 1.69, "magnetic_order": "none"}, "run_times": {"this_property": ["HSE06 single point with band energies (15 atoms, 3×3×3 k-mesh, bands at 3 k-points): 44 s on 16 vCPUs (Intel Xeon).", "HSE06 single point (15 atoms, 2×2×2 k-mesh): 12 s on 16 vCPUs (Intel Xeon).", "HSE06+SOC single point (15 atoms, 2×2×2 k-mesh): 67 s on 16 vCPUs (Intel Xeon).", "Together these used 33 vCPU-minutes."]}}